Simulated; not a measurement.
{"formula": "Rb2KPu3O12", "space_group": "R-3m", "property": "relaxed structure and formation energy", "method": {"name": "r²SCAN", "program": "dft", "known_error": "On compounds of Pa to Cm in our tests, with or without rVV10, it missed over 50 measured formation enthalpies by 0.07 to 0.08 eV per atom and 147 volumes by 2.2% on average."}, "notes": ["A learned potential took the relaxation's first steps, and DFT finished it. No distortion of lower symmetry was looked for, except any that an order of spins or orbitals brings, so the crystal may be unstable against one.", "The values with spin–orbit coupling rest on a further run, with no atom moved and the spins started along c. All the others leave it out. With Pa to Cm we haven't tested the coupling's effect on the formation energy against measurement, and it can differ much between functionals and between programs.", "The hull is built from a list of measured and predicted phases of these elements, in the same method. Most of those were relaxed by a learned potential and then loosely by DFT, which in a few left the potential's cell as it was.", "In our tests the cohesive energies of Th to Cm missed by up to 1 eV per atom.", "The density takes Pu's mass number as 244.", "A label such as O1 counts that element's sites, in the structure's order.", "The formation energy is relative to bcc Rb, bcc K, distorted δ-Pu (not its usual form, antiferromagnetic in r²SCAN, unlike the real metal) and O₂ molecules.", "Our list of phases has no other structure of this formula, so none was compared.", "A partly filled 5f shell has several states in r²SCAN, and a calculation can end in one that is up to 0.1 eV per atom above the lowest, with another gap and another ranking of the magnetic orders.", "The moments on plutonium are the spins alone, without the orbital moment, which opposes the spin and is usually as large or larger. The real moments on plutonium, and their order, may be quite different, or they may vanish.", "Plutonium has no stable isotope, so this crystal is radioactive.", "With spin–orbit coupling a gap in r²SCAN is usually too narrow, so it needn't be nearer the real one than the gap without.", "r²SCAN can choose the wrong magnetic order, or give one to a crystal that really has none."], "caution": "Some of these results are doubtful; see the notes after them.", "values": {"formation_energy_eV_per_atom": -2.378, "energy_above_hull_meV_per_atom": 37, "cohesive_energy_eV_per_atom": 4.94, "band_gap_eV": 1.19, "gap_is_direct": false, "least_direct_gap_eV": 1.25, "density_g_per_cm3": 5.98, "volume_Å3_per_atom": 17.5, "magnetic_order": "ferrimagnetic", "kind_of_order_is_decided_in_this_method": false, "net_moment_μB_per_formula_unit": 1.0, "formation_energy_with_spin_orbit_eV_per_atom": -2.467, "band_gap_with_spin_orbit_eV": 0.87, "dimensions_of_bonding": 3, "is_polar": false, "nearest_neighbours_Å": {"Pu–O": 1.79, "Rb–O": 2.9, "K–O": 2.92}, "neighbours": {"Rb": "9 O (3 at 2.90, 3 at 3.17 and 3 at 3.58 Å) [6 more O at 3.98 Å]", "K": "12 O (6 at 2.92 and 6 at 3.08 Å)", "Pu": "6 O (2 at 1.79 and 4 at 2.11 Å, the nearest two 180° apart) [PuO₆ octahedron, uneven bonds]", "O1": "2 Pu at 2.11 Å (140° apart), 1 K at 3.08 Å and 2 Rb at 3.17 and 3.58 Å", "O2": "1 Pu at 1.79 Å, 1 Rb at 2.90 Å and 1 K at 2.92 Å"}, "shortest_distances_of_other_pairs_Å": {"Rb–Rb": 3.69, "K–Pu": 3.69, "Pu–Pu": 3.96}, "lowest_mixture_of_other_formulas": [{"formula": "RbPuO4", "space_group": "P2_1/c", "share_of_atoms": 0.667, "formation_energy_eV_per_atom": -2.411, "structure_is_by_analogy": true}, {"formula": "K2Pu2O7", "space_group": "P-1", "share_of_atoms": 0.306, "formation_energy_eV_per_atom": -2.639, "structure_is_by_analogy": true}, {"formula": "O2", "space_group": "C2/m", "share_of_atoms": 0.028, "formation_energy_eV_per_atom": -0.028, "structure_is_from": "the Materials Project"}], "energy_above_that_mixture_meV_per_atom": 37}, "structure": {"cell": {"a": 7.919, "c": 17.404}, "sites": [["Rb", "6c", 0, 0, 0.3939], ["K", "3a", 0, 0, 0], ["Pu", "9d", 0.5, 0, 0.5], ["O", "18h", 0.1286, 0.8714, 0.1448], ["O", "18h", 0.1375, 0.8625, 0.733]], "relaxed_in": "r²SCAN", "before_relaxation": {"source": "a calculated one from the Alexandria database", "space_group": "R-3m", "cell": {"a": 8.004, "c": 18.007}, "sites": [["Rb", "6c", 0, 0, 0.3888], ["K", "3a", 0, 0, 0], ["Pu", "9d", 0.5, 0, 0.5], ["O", "18h", 0.1276, 0.8724, 0.1489], ["O", "18h", 0.142, 0.858, 0.7333]]}}, "notes_on_the_results": {"notes": ["Through its 6 O, Pu shares corners with 4 Pu (Pu–O–Pu 140°). That count leaves out Rb and K.", "The magnetic order is undecided, since the lowest states are too close to rank with confidence.", "The band gap runs from the top of the valence bands at the zone-boundary point k = (0, 0, 1.5) in the minority spin to the bottom of the conduction bands at Γ in the other. The least direct gap within one spin lies at the zone-boundary point k = (0, 0, 1.5). r²SCAN puts the filled 5f levels of plutonium too high and the empty ones too low, so the real gap may be much wider than r²SCAN's, as it was by 1.5 to 2 eV in our tests of three dioxides. Here k is in the reciprocal axes of the conventional cell."]}, "run_times": {"relaxation_and_ground_state": ["The learned potential PET-OMat, first guess at the structure, which DFT may not use (18 atoms): 12 s on 4 vCPUs (AMD EPYC).", "r²SCAN single point, 6 runs: from 7 s (18 atoms, 3×3×3 k-mesh, light settings) to 22 s (36 atoms, 16 k-points, spin-polarised, light settings) on 4 vCPUs (AMD EPYC), summing to 97 s.", "r²SCAN single point, 11 runs (spin-polarised): from 15 s to 2.6 min (both of those: 36 atoms, 16 k-points, light settings) on 16 vCPUs, summing to 11 min.", "r²SCAN relaxation (18 atoms, 3×3×3 k-mesh, spin-polarised, 8 steps): 69 s on 16 vCPUs (Intel Xeon).", "r²SCAN single point with band energies, 3 runs (18 atoms, spin-polarised): from 20 s (3×3×3 k-mesh, bands at 17 k-points) to 1.7 min (196 k-points, bands at 113 k-points) on 16 vCPUs (Intel Xeon), summing to 3.5 min.", "r²SCAN+SOC single point with band energies, 2 runs (18 atoms, 3×3×3 k-mesh): 2.8 min (bands at 17 k-points) and 8.6 min (with a search for the band edges over many further k-points) on 16 vCPUs (Intel Xeon).", "Together these used 7.2 vCPU-hours."]}}